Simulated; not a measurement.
{"formula": "Zr2Fe3Ge", "space_group": "P6_3/mmc", "property": "core-level shift in X-ray photoemission", "of": {"line": "Fe 2p", "reference": "LaFePO, in space group 129"}, "method": {"name": "r²SCAN without spin–orbit coupling, with a core electron lifted to the Fermi level on one atom in a supercell of 36 atoms, and the valence electrons relaxed (ΔSCF). Our own script subtracts the reference crystal's result", "program": "VASP 6.6.1", "known_error": "Our only tests on magnets were ten lines of Fe, Co, Ni, NiO, Co₃Sn₂S₂, CuBi₂O₄ and VN (to which r²SCAN gives moments), of which divalent Cu's lay 1.5 eV below the measured one, and the others from 0.7 below to 0.4 above, while in ionic oxides without moments most lines were about 1 eV too high."}, "notes": ["A positive shift is a higher binding energy than the reference's. The initial-state part is from the level's depth in the ground state, and the screening part is positive where the hole is screened less well than in the reference. Satellites, vibrations and surfaces are left out.", "The level's depth is from the crystal's own cell, and the screening part from two runs of the supercell with the same settings, with the hole and without. There the hole's atom is a species of its own, and the others may have softer PAW files.", "The reference was calculated at its structure as relaxed in r²SCAN.", "The remaining notes are on the crystal's structure and ground state.", "r²SCAN puts the magnetic metals Cr, Fe and Co too low in energy beside many of their compounds, so one that has been made can seem unstable, most of all where that element is among its competing phases.", "r²SCAN can give a metal moments that are too large, or that the real one lacks, and can choose the wrong order."], "structure": {"cell": {"a": 5.016, "c": 8.312}, "sites": [["Zr", "4f", "1/3", "2/3", 0.0646], ["Fe", "6h", 0.8286, 0.6572, 0.25], ["Ge", "2a", 0, 0, 0]], "relaxed_in": "r²SCAN", "starting_structure": "a calculated one from the Materials Project"}, "values": {"binding_energy_from_the_fermi_level_eV": 707.23, "binding_energy_shift_eV": 0.43, "initial_state_part_eV": 0.32, "screening_part_eV": 0.12, "counted_from": "the Fermi level", "reference_counted_from": "the Fermi level"}, "ground_state": {"method": "r²SCAN", "program": "our DFT code", "energy_above_hull_meV_per_atom": 40, "magnetic_order": "ferrimagnetic"}, "notes_on_the_results": {"notes": ["The spins were started in the crystal's ferrimagnetic order. The reference, LaFePO, is calculated with no moments allowed, so any shift includes what the moments themselves do. The calculated moment on Fe, if it is real, would split the line into a multiplet. That is left out, since the level is averaged over both spins, so a spectrum's tallest peak may lie elsewhere. The hole changes its atom's valence moment from 2.4 to 1.5 μB. A real line then has satellites, and this is the energy of its best screened part."]}, "run_times": {"this_property": ["VASP, r²SCAN ground state with its core levels, 2 runs: 11 min (12 atoms, 600 k-points, spin-polarised) and 13 min (8 atoms, 648 k-points) on 16 vCPUs (AMD EPYC).", "VASP, r²SCAN ΔSCF core-level binding energy from a ground state and a core-hole run, 2 runs: 35 min (36 atoms, 4×4×4 k-mesh, spin-polarised) and 51 min (64 atoms, 3×3×3 k-mesh) on 16 vCPUs (Intel Xeon).", "Together these used 29 vCPU-hours.", "Its runs, timed or not, include those on its reference."]}}